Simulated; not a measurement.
{"formula": "Fe2Pd8Sb", "space_group": "C2/m", "property": "Mössbauer parameters", "of": {"nucleus": "121Sb"}, "method": {"name": "r²SCAN", "program": "dft", "known_error": "In our tests its isomer shifts missed 16 measured ones by 0.5 mm/s on average, and its quadrupole couplings missed 83 measured ones of various elements, three of them Sb's, by 10% in the median."}, "notes": ["The parameters are for atoms at rest. Velocities are for the γ ray of 37.13 keV. The coupling is eQVzz, for the ground level's tabulated quadrupole moment Q of −543 mb (Stone, IAEA, INDC(NDS)-0833, 2021).", "The hyperfine field rests on the calculated magnetic order, leaves out its orbital and dipolar parts, and isn't given as a value. At Sb in Pd₂MnSb it was 15% too large (Phys. Rev. C 13, OSTI 7362589).", "The isomer shift is against InSb, from the density at the nucleus by a straight line that is fitted to the measured shifts of 16 sites. In our tests that line put InSb itself at +0.47 mm/s, and not at zero. How well it ranks similar crystals hasn't been tested.", "Spin–orbit coupling is left out, which can move the gradients at and beside Sb. In our tests it moved some heavy elements' by next to nothing, and Bi's in Bi₂Se₃ by over half.", "The gradients are those of the magnetic state, whose order, uneven filling of the orbitals or slight distortion can give a site a gradient or an asymmetry that the structure's symmetry forbids.", "The remaining notes are on the crystal's structure and ground state.", "r²SCAN puts the magnetic metals Cr, Fe and Co too low in energy beside many of their compounds, so one that has been made can seem unstable, most of all where that element is among its competing phases.", "r²SCAN can give a metal moments that are too large, or that the real one lacks, and can choose the wrong order."], "structure": {"cell": {"a": 13.874, "b": 4.041, "c": 6.157, "beta": 106.01}, "sites": [["Fe", "4i", 0.2795, 0, 0.3483], ["Pd", "4i", 0.1002, 0, 0.4665], ["Pd", "4i", 0.1803, 0, 0.9244], ["Pd", "4i", 0.3446, 0, 0.7786], ["Pd", "4i", 0.4563, 0, 0.2644], ["Sb", "2a", 0, 0, 0]], "relaxed_in": "r²SCAN", "starting_structure": "a calculated one from the Alexandria database"}, "values": {"sites": {"Sb": {"isomer_shift_mm_per_s": 1.34, "quadrupole_coupling_mm_per_s": 4.12, "Vzz_1e21_V_per_m2": -9.4, "asymmetry": 0.19, "Vzz_axis": "at 23° to its shortest bond (to Pd)", "contact_hyperfine_field_T": null}}}, "ground_state": {"method": "r²SCAN", "program": "dft", "energy_above_hull_meV_per_atom": 24, "magnetic_order": "ferromagnetic"}, "notes_on_the_results": {"notes": ["At Sb the calculation gives a contact hyperfine field of +15.6 T, counted as positive along the crystal's net spin moment.", "By Löwdin's projections, Sb's valence shell holds 1.57 s and 3.28 p electrons, of which the p orbital along the axis of Vzz holds 1.12 electrons, and the two across it 1.08 each on average. These counts move charge from anions to cations, so they compare only between sites with like neighbours, and to about 0.03 electron. In our tests an imbalance of under 0.2 electron followed the gradient poorly. In a few test crystals an s electron was worth about −19 mm/s of shift, and a p electron +1."]}, "run_times": {"this_property": ["r²SCAN single point with electric field gradients, 2 runs (11 atoms, spin-polarised): 71 s (576 k-points) and 2.2 min (1,280 k-points) on 16 vCPUs (AMD EPYC).", "r²SCAN single point (11 atoms, 576 k-points, spin-polarised): 83 s on 16 vCPUs (AMD EPYC).", "Together these used 77 vCPU-minutes."]}}